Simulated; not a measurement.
{"formula": "Sn2TaNbTe4", "space_group": "P-6m2", "property": "Bader charges", "method": {"name": "r²SCAN+rVV10, with Bader's analysis of the density", "program": "our DFT code", "known_error": "In our tests on over 100 crystals, our DFT code's and VASP's mean charges of an element differed by 0.01 e in the median, and by about 0.3 e at most, in perchlorates, where our DFT code's match a calculation with all the electrons."}, "notes": ["A Bader charge is not an oxidation state: in a salt it's usually smaller, and in an alloy it also counts how the atoms share the space.", "Our own script averages the atoms' charges, and gives any maximum of the density on a bond between two like atoms of a non-metal or metalloid to those atoms.", "Electrons between the atoms, as in an electride, count as an atom's unless the density has a maximum there.", "The values leave out spin–orbit coupling."], "values": {"mean_charges_e": {"Sn": 0.24, "Ta": 1.2, "Nb": 1.1, "Te": -0.69}, "mean_basin_volumes_Å3": {"Sn": 33.7, "Ta": 16.0, "Nb": 15.8, "Te": 31.3}}, "structure": {"cell": {"a": 3.616, "c": 19.793}, "sites": [["Sn", "2g", 0, 0, 0.2513], ["Ta", "1c", "1/3", "2/3", 0], ["Nb", "1f", "2/3", "1/3", 0.5], ["Te", "2g", 0, 0, 0.0918], ["Te", "2g", 0, 0, 0.408]], "relaxed_in": "r²SCAN+rVV10", "starting_structure": "a calculated one from the Open Quantum Materials Database"}, "ground_state": {"method": "r²SCAN+rVV10", "program": "our DFT code", "energy_above_hull_meV_per_atom": 112, "magnetic_order": "none"}, "run_times": {"this_property": ["Our DFT code, r²SCAN+rVV10 single point with Bader charges (8 atoms, 588 k-points): 24 s on 4 vCPUs (AMD EPYC)."]}}